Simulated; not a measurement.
{"material": "BeO with Zn on 50% of the cation sites, stress-free", "series": ["BeO with n Zn on cation sites, in a cell of 48 formula units, stress-free: the number n changes"], "method": "Plane-wave PAW DFT in our DFT code, with static nuclei, in a neutral periodic cell of 48 formula units, Be24Zn24O48. Structures were searched with the learned potential PET-MAD, which also proposed the steps, and relaxed on r²SCAN+rVV10's forces at the k-point (¼, ¼, ¼). Values in r²SCAN, PBEsol and LDA are each relaxed again in that functional, on its own lattice, and HSE06's are single points on the r²SCAN+rVV10 structures. Energies, gaps and charges are taken on four k-points that include Γ, after a search for lower electronic states, which also tries spin in the main method, and in the others if the gap is narrow. A gap is between the last filled and the first empty level there, a defect's included. The smooth cutoff is centred at 570 eV, or 510 eV in HSE06. The cell's size and c/a are free, and it keeps its hexagonal shape. The cations are in one fixed quasi-random arrangement. Coordinations are Hoppe's effective ones, with their weighted bond lengths. The dopants' and vacancies' sites aren't searched again in the reversed state, so it can differ in energy. Uniform reversal is a climbing elastic band on which the columns of atoms along c are held in step. The atoms are otherwise free. A barrier is its top over the starting state. That top wasn't tested for a second unstable direction, so a lower way may lie beside it. The polarisation is half the charge that a reversal moves along c, by Berry phases. Those phases, and the images' and the reversed state's energies, are at (¼, ¼, ¼). The steepest slope is the field along c at which the band's own path would run downhill throughout. Nothing is relaxed in a field, so it only estimates the intrinsic coercive field. Real films switch by nuclei and moving walls, at lower fields. The free path holds no atoms, and its barrier depends on the cell's size. It was searched with PET-MAD, on which its way between the saddles rests. The other methods have only the saddle that is highest in the main one.", "known_errors": ["The checks against measurements give mean differences, for r²SCAN+rVV10 unless another method is named. Our marks were set beforehand. A value's is in brackets, and changes between compositions or stresses have to be within 50% of their size, with 80% going the right way.", "The polarisation, against the remanent one of AlScN, AlBN, AlYN, AlGdN, GaScN and ZnMgO films: 7% off on 15 values (mark 10%); the changes are 37% off; 6 of 6 go the right way. This met our marks.", "The steepest slope of a uniform reversal's energy against its polarisation, in stress-free cells, against alloy films' coercive fields: 4.0 times as large on 9 values (mark 50%). This missed our marks. In clamped AlScN it's 6 times. Films switch by nuclei and moving walls.", "That slope's relative changes, against those of coercive fields: the changes are 39% off; 12 of 14 go the right way. This met our marks.", "Barriers have no measured values. Other dopants weren't checked, nor the effects of vacancies.", "VASP's r²SCAN+rVV10 differs by 1% on 6 barriers (of 228 meV per formula unit on average).", "In undoped crystals, on 24 barriers (of 409 meV per formula unit on average), the differences from the RPA are 3% for r²SCAN+rVV10, 4% for r²SCAN, 8% for PBEsol, 4% for LDA and 2% for HSE06.", "The free path is searched twice, the second time harder, and the lower sound one is kept. ", "Our DFT code warns that the Berry phases' mesh is coarse, but 2×2×4 k-points changed 7 polarisations by 0.2% at most.", "Another quasi-random arrangement of the dopants changed 12 uniform barriers by 4% on average, and 19 meV per formula unit at most."], "starting_state": {"r²SCAN+rVV10": {"a_A": 2.966, "c_A": 4.757, "c_over_a": 1.604, "mean_u": 0.3795, "least_and_most_buckling_of_a_column_A": [0.41, 0.76], "volume_per_cation_site_A3": 18.13, "by_element": {"Be": {"coordination": 3.9, "bond_A": 1.67, "bader_charge_e": 1.76}, "Zn": {"coordination": 4.0, "bond_A": 1.949, "bader_charge_e": 1.29}, "O": {"coordination": 3.3, "bond_A": 1.748, "bader_charge_e": -1.52}}}, "gap_eV": {"r²SCAN+rVV10": 3.06, "HSE06": 4.39}}, "uniform_reversal": {"by the layered hexagonal structure": {"motion": "Each buckled layer flattens, and buckles the other way.", "barrier_meV_per_formula_unit": {"r²SCAN+rVV10": 245.0, "r²SCAN": 235.7, "PBEsol": 241.7, "LDA": 262.2, "HSE06": 230.6}, "polarisation_uC_per_cm2": {"r²SCAN+rVV10": 100.8, "r²SCAN": 100.2, "PBEsol": 101.0, "LDA": 103.7}, "steepest_slope_as_a_field_there_and_back_MV_per_cm": {"r²SCAN+rVV10": [32.5, 33.0], "r²SCAN": [31.6, 31.5], "PBEsol": [31.8, 32.2], "LDA": [34.6, 35.3]}, "reversed_state's_energy_meV_per_formula_unit": {"r²SCAN+rVV10": 9.6, "r²SCAN": 10.6, "PBEsol": 8.0, "LDA": 6.9}, "r²SCAN+rVV10": {"anions'_mean_travel_against_the_cations_A": 1.147, "effective_charge_of_an_anion_over_that_travel_e": -1.99, "images": {"charge_switched_uC_per_cm2": [0.0, 2.3, 8.7, 22.5, 42.7, 70.0, 101.6, 131.1, 157.1, 178.2, 193.0, 199.8, 201.6], "energy_meV_per_formula_unit": [0.0, 3.0, 18.3, 63.8, 136.2, 211.5, 245.1, 219.4, 156.9, 82.8, 31.5, 13.6, 9.6], "largest_force_left_eV_per_A": 0.03}}, "top": {"r²SCAN+rVV10": {"a_A": 3.028, "c_A": 4.781, "c_over_a": 1.579, "mean_u": 0.5006, "least_and_most_buckling_of_a_column_A": [-0.02, 0.02], "volume_per_cation_site_A3": 18.99, "by_element": {"Be": {"coordination": 3.0, "bond_A": 1.597, "bader_charge_e": 1.76}, "Zn": {"coordination": 3.7, "bond_A": 1.944, "bader_charge_e": 1.31}, "O": {"coordination": 2.4, "bond_A": 1.669, "bader_charge_e": -1.53}}}, "gap_eV": {"r²SCAN+rVV10": 2.79, "HSE06": 4.14}}}}, "lowest_free_path_found": {"search": "PET-MAD relaxed 10 paths, towards 1 reversed state. The one that was kept, by its r²SCAN+rVV10 top, began as the route by the layered hexagonal structure, taken by single columns. It has 16 high summits in PET-MAD, of which r²SCAN+rVV10 refined 2.", "barrier_meV_per_formula_unit": {"r²SCAN+rVV10": 56.5, "r²SCAN": 52.4, "PBEsol": 52.9, "LDA": 59.0, "HSE06": 47.7}, "r²SCAN+rVV10": {"barrier_eV_per_cell": 2.71, "barrier_over_the_lowest_uniform_one": 0.23, "columns_at_the_top": {"under a fifth of the way": 17, "on their way": 1, "over four fifths of the way": 6}}, "top": {"r²SCAN+rVV10": {"a_A": 2.966, "c_A": 4.847, "c_over_a": 1.634, "mean_u": 0.4455, "least_and_most_buckling_of_a_column_A": [-0.74, 0.79], "volume_per_cation_site_A3": 18.46, "by_element": {"Be": {"coordination": 3.8, "bond_A": 1.662, "bader_charge_e": 1.76}, "Zn": {"coordination": 4.0, "bond_A": 1.948, "bader_charge_e": 1.29}, "O": {"coordination": 3.2, "bond_A": 1.741, "bader_charge_e": -1.52}}}, "gap_eV": {"r²SCAN+rVV10": 2.68, "HSE06": 4.01}}}, "changes": {"from": "BeO, stress-free", "the barrier to uniform reversal by the layered hexagonal structure, in meV per formula unit": {"r²SCAN+rVV10": -57.8, "r²SCAN": -37.3, "PBEsol": -55.8, "HSE06": -56.1, "methods_agree_on_the_sign": "yes among these, but there is no value in LDA", "note": "The other case's record lists a doubt on this."}, "the barrier on the lowest free path found, in meV per formula unit": {"r²SCAN+rVV10": -5.8, "r²SCAN": -6.5, "PBEsol": -7.3, "LDA": -7.2, "HSE06": -8.9, "methods_agree_on_the_sign": "yes"}, "the polarisation that reverses by the layered hexagonal structure, in μC/cm²": {"r²SCAN+rVV10": -23.6, "r²SCAN": -23.8, "PBEsol": -22.8, "LDA": -22.8, "methods_agree_on_the_sign": "yes"}}, "r²SCAN+rVV10_structure_at_the_top_by_the_layered_hexagonal_structure": {"cell_A": [[9.085, 0.0, 0.0], [0.0, 10.49, 0.0], [0.0, 0.0, 9.562]], "fractional_positions": {"Be": "0.9982 0.0229 0.9358; 0.1471 0.2433 0.9631; 0.9910 0.0258 0.4906; 0.1557 0.2556 0.4790; 0.9831 0.1914 0.7073; 0.1433 0.4146 0.7165; 0.9947 0.6777 0.2266; 0.9861 0.4822 0.4660; 0.9962 0.6461 0.6997; 0.3462 0.1676 0.2221; 0.4905 0.4070 0.2186; 0.5115 0.2542 0.4871; 0.5135 0.9218 0.2212; 0.5199 0.9238 0.7207; 0.8368 0.2503 0.0058; 0.6812 0.0206 0.4752; 0.8328 0.2525 0.4400; 0.6783 0.1725 0.7286; 0.8325 0.4133 0.7185; 0.6701 0.4892 0.9776; 0.8332 0.9045 0.2299; 0.6739 0.4822 0.4656; 0.8323 0.6925 0.5105; 0.6774 0.6580 0.7131", "Zn": "0.0085 0.1510 0.2302; 0.1553 0.4040 0.2248; 0.9850 0.4913 0.9667; 0.1553 0.7707 0.9679; 0.1716 0.9317 0.2254; 0.1448 0.7548 0.4677; 0.1602 0.9232 0.7098; 0.3399 0.0097 0.9573; 0.5035 0.2523 0.9598; 0.3452 0.0155 0.4789; 0.3250 0.1773 0.7162; 0.5086 0.4233 0.7215; 0.3190 0.4884 0.9678; 0.5127 0.7363 0.9729; 0.3327 0.6635 0.2284; 0.3303 0.4833 0.4733; 0.5215 0.7594 0.4723; 0.3342 0.6699 0.7112; 0.6845 0.0016 0.9693; 0.6588 0.1569 0.2251; 0.8266 0.4301 0.2224; 0.8308 0.7534 0.9297; 0.6731 0.6654 0.2326; 0.8351 0.9238 0.6959", "O": "0.9733 0.9796 0.2082; 0.1944 0.2243 0.2400; 0.9961 0.1772 0.4664; 0.1347 0.4050 0.4514; 0.0028 0.0433 0.7213; 0.1330 0.2676 0.7037; 0.9913 0.1747 0.9739; 0.1522 0.3871 0.9908; 0.9984 0.5305 0.2126; 0.1474 0.7473 0.2390; 0.9834 0.6306 0.4939; 0.1436 0.9450 0.4724; 0.9907 0.4883 0.7233; 0.1360 0.7416 0.6984; 0.0031 0.6616 0.9349; 0.1465 0.9472 0.9635; 0.3676 0.0143 0.2252; 0.4808 0.2577 0.2094; 0.3379 0.2032 0.4968; 0.5262 0.4042 0.4920; 0.3595 0.9844 0.7113; 0.5273 0.2410 0.7348; 0.3044 0.1859 0.9414; 0.5158 0.4343 0.9501; 0.3464 0.4848 0.2293; 0.4979 0.7737 0.2309; 0.3370 0.6690 0.4824; 0.5369 0.9395 0.4775; 0.3001 0.4820 0.7130; 0.5374 0.7552 0.7163; 0.3241 0.6680 0.9591; 0.5067 0.9128 0.9650; 0.6761 0.9721 0.2136; 0.8385 0.2515 0.2359; 0.6655 0.1745 0.4559; 0.8310 0.4088 0.4578; 0.6558 0.0202 0.7325; 0.8256 0.2588 0.7091; 0.6898 0.1774 0.9954; 0.8082 0.3986 0.9837; 0.6310 0.4864 0.2281; 0.8523 0.7571 0.2472; 0.6843 0.6365 0.4617; 0.8369 0.9573 0.4918; 0.6961 0.5097 0.7159; 0.8328 0.7277 0.6893; 0.6840 0.6381 0.9839; 0.8660 0.9265 0.9314"}}, "run_times": ["one route's r²SCAN+rVV10 relaxations and elastic bands in our DFT code, with starts and steps from PET-MAD (96 atoms): 780 s on 8 vCPUs (AMD EPYC 9755).", "a search for paths with PET-MAD, and its r²SCAN+rVV10 saddles in our DFT code, 2 runs (96 atoms): 2,551 to 5,882 s each on 16 vCPUs (Intel Xeon Platinum 8375C, Intel Xeon Platinum 8488C).", "r²SCAN+rVV10 single points in our DFT code, with a search for lower electronic states and Bader charges (96 atoms): 447 s on 8 vCPUs (AMD EPYC 9755).", "the phases, bands and saddle relaxed again in r²SCAN, in our DFT code, with steps from PET-MAD (96 atoms): 605 s on 8 vCPUs (AMD EPYC 9755).", "r²SCAN single points in our DFT code, with a search for lower electronic states (96 atoms): 99 s on 8 vCPUs (AMD EPYC 9755).", "the phases, bands and saddle relaxed again in PBEsol, in our DFT code, with steps from PET-MAD (96 atoms): 343 s on 8 vCPUs (AMD EPYC 9755).", "PBEsol single points in our DFT code, with a search for lower electronic states (96 atoms): 66 s on 8 vCPUs (AMD EPYC 9755).", "the phases, bands and saddle relaxed again in LDA, in our DFT code, with steps from PET-MAD (96 atoms): 404 s on 8 vCPUs (AMD EPYC 9755).", "LDA single points in our DFT code, with a search for lower electronic states (96 atoms): 71 s on 8 vCPUs (AMD EPYC 9755).", "HSE06 single points in our DFT code, with a search for lower electronic states (96 atoms): 28 s on one H100.", "r²SCAN+rVV10 single points in our DFT code, with a search for lower electronic states and Berry phases (96 atoms): 127 s on 8 vCPUs (AMD EPYC 9755).", "r²SCAN single points in our DFT code, with a search for lower electronic states and Berry phases (96 atoms): 187 s on 8 vCPUs (AMD EPYC 9755).", "PBEsol single points in our DFT code, with a search for lower electronic states and Berry phases (96 atoms): 99 s on 8 vCPUs (AMD EPYC 9755).", "LDA single points in our DFT code, with a search for lower electronic states and Berry phases (96 atoms): 95 s on 8 vCPUs (AMD EPYC 9755)."]}